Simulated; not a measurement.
{"formula": "MgCd3Te4", "space_group": "Amm2", "property": "point defect", "of": {"defect": "Li on Mg's site"}, "method": {"name": "DD-RSH-CAM supercell at one k-point, with the atoms held where r²SCAN+rVV10 left them after a search in PBEsol, and corrected for its size", "program": "VASP 6.6.1, with our DFT code for the band gap and the permittivities, and pydefect 0.10.1 for the correction", "known_error": "Four deep acceptors' levels were 0.4 to 1.2 eV deeper than measured."}, "notes": ["Charges from +1 to −1 were calculated, in a supercell of 48 atoms whose images lie 12.2 Å apart. There, at one mean-value k-point, away from Γ, VASP relaxed eight defect structures with PBEsol, and then, with r²SCAN+rVV10, the best at each charge that the defect held. A relaxation stops, often at its first step in the second functional, once it is predicted to gain under 4 meV more in the first or 8 meV in the second, and that gain is counted. One that runs out of steps may have up to 50 meV left. The size correction (after Kumagai and Oba) uses a static permittivity of 9.5.", "The remaining notes are on the crystal's structure and ground state.", "The gap in r²SCAN+rVV10 is typically 20 to 30% too narrow, by our tests.", "With spin–orbit coupling a gap in r²SCAN+rVV10 is usually too narrow, so it needn't be nearer the real one than the gap without."], "caution": "Some of these results are doubtful; see the notes after them.", "structure": {"cell": {"a": 4.596, "b": 9.184, "c": 12.992}, "sites": [["Mg", "2a", 0, 0, 0], ["Cd", "2a", 0, 0, 0.498], ["Cd", "4e", 0.5, 0.2488, 0.249], ["Te", "2b", 0.5, 0, 0.1212], ["Te", "2b", 0.5, 0, 0.6239], ["Te", "4d", 0, 0.247, 0.8752]], "relaxed_in": "r²SCAN+rVV10", "starting_structure": "a calculated one, made by putting other elements into a structure from the Materials Project or the Crystallography Open Database and relaxing it with the learned potential PET-OMat"}, "values": {"stable_charges": null, "transition_levels": null}, "ground_state": {"method": "r²SCAN+rVV10", "program": "our DFT code", "energy_above_hull_meV_per_atom": 2, "magnetic_order": "none"}, "notes_on_the_results": {"notes": ["VASP then ran DD-RSH-CAM on three of the defect's structures and on the perfect cell, with the atoms held. Those are the states that were stable in r²SCAN or might become so, and the hybrid hasn't tested any other charge. The valence-band top is the perfect cell's highest level, moved by r²SCAN's step from its k-point to the true top, and the gap of 2.4 eV is DD-RSH-CAM's by our DFT code. These values leave out spin–orbit coupling, which narrows the ground state's gap by 0.25 eV. DD-RSH-CAM's share of exact exchange falls from 100% at short range to 15% at long range, which is the inverse of the crystal's electronic permittivity, and is half way between at 0.4 Å.", "Its levels in DD-RSH-CAM aren't settled, since at a charge of 0 a carrier has a wide orbital, which in so small a cell gains up to 0.2 eV too much by exchange with itself.", "Counting from the valence-band top, the study from r²SCAN+rVV10's energies, in HSE06's gap of 1.9 eV, has (0/−1) shallow, about 0.067 eV from the valence-band top by a hydrogen-like model.", "These further numbers aren't settled. By DD-RSH-CAM's own states, at +1, 0 and −1, (+1/0) lies 0.16 eV above the valence-band top, and (0/−1) lies 0.28 eV above the valence-band top. The energy of so spread a hole depends on the cell. At its one k-point, the perfect crystal's highest filled level lies 0.16 eV below the valence-band top, and the hole gains up to 0.23 eV by exchange with itself."]}, "run_times": {"this_property": ["Our DFT code, r²SCAN DFPT permittivity and Born charges with their ground state (8 atoms, 54 k-points, 250-point k-mesh for the density and further k-points of its own for the field's response): 83 s on 16 vCPUs (AMD EPYC).", "Our DFT code, RPA@r²SCAN dielectric matrix at one q-point with its ground state (8 atoms, 2 k-points, 1,144 empty bands, 150 eV screening cutoff): 20 s on 16 vCPUs (AMD EPYC).", "Our DFT code, DD-RSH-CAM single point (8 atoms, 45 k-points): 55 s on 16 vCPUs (AMD EPYC).", "Our DFT code, DD-RSH-CAM's screened stand-in single point with band energies (8 atoms, 45 k-points, bands at 1 k-point): 72 s on 16 vCPUs (AMD EPYC).", "Our DFT code, r²SCAN single point, 2 runs (8 atoms): 6 s (32 k-points) and 13 s (128 k-points) on 4 vCPUs (AMD EPYC).", "Our DFT code, r²SCAN single point with band energies, 3 runs (8 atoms): from 6 s (32 k-points, bands at 10 k-points) to 23 s (32 k-points, bands at 63 k-points) on 4 vCPUs, summing to 42 s.", "Our DFT code, HSE06 single point with band energies (8 atoms, 45 k-points, bands at 1 k-point): 48 s on 16 vCPUs (AMD EPYC).", "Our DFT code, r²SCAN DFPT Γ-point phonons, permittivity and Born charges with their ground state (8 atoms, 54 k-points, 250-point k-mesh for the density and further k-points of its own for the field's response): 3.9 min on 4 vCPUs (AMD EPYC 9R45).", "pydefect, finite-size charge corrections, 9 runs: 2 to 3 s each on 4 vCPUs, summing to 19 s.", "Its runs, timed or not, include those on the perfect crystal, and the semilocal search for the defect's structures."]}}